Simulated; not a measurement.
{"formula": "BiCuS2", "space_group": "Pnma", "property": "refractive index and optical absorption", "method": {"name": "r²SCAN+rVV10 by independent particles, moved to HSE06's gap, without excitons, local fields, phonons or spin–orbit coupling", "program": "dft", "known_error": "In our tests on 54 crystals with direct gaps over 1.2 eV, it missed the refractive index measured below the gap by 3% on average, while Abbe numbers were about a quarter too high, and absorption near the edge was often only half the measured."}, "notes": ["If p, d or f levels of Bi form a band edge, spin–orbit coupling mixes them, which can brighten a weak or forbidden transition, though not one that parity forbids.", "The onsets share the error of HSE06's gap. In our tests on 56 compounds of Tl, Pb or Bi, HSE06 without spin–orbit coupling missed the measured gap by 0.5 eV on average, and was usually too wide.", "Coordinates of k are in the reciprocal axes of the conventional cell.", "The remaining notes are on the crystal's structure and ground state.", "The ground state's two gaps alone don't show whether spin–orbit coupling has inverted the bands.", "r²SCAN+rVV10 puts Cu's and Ag's filled d levels too high, so such a compound's gap is typically 0.6 to 1.1 eV too narrow, and can close.", "With spin–orbit coupling a gap in r²SCAN+rVV10 is usually too narrow, unless the bands are inverted, so it needn't be nearer the real one than the gap without."], "caution": "Some of these results are doubtful; see the notes after them.", "values": {"refractive_index_at_long_wavelengths": 3.42, "electronic_permittivity": 11.7, "refractive_index_at_589_nm": 4.55, "refractive_index_at_589_nm_by_polarisation": {"along a": 4.74, "along b": 4.08, "along c": 4.81}, "birefringence_at_long_wavelengths": 0.073, "birefringence_at_589_nm": 0.734, "abbe_number": null, "onset_of_direct_absorption_at_1_per_μm_eV": 1.68, "onset_above_band_gap_eV": 0.38, "onset_of_direct_absorption_at_10_per_μm_eV": 1.98, "direct_absorption_at_589_nm_per_μm": 16, "efficiency_of_an_ideal_solar_cell_0.5_μm_thick_by_direct_absorption_percent": 21.5}, "structure": {"cell": {"a": 6.18, "b": 3.891, "c": 14.362}, "sites": [["Bi", "4c", 0.2323, 0.25, 0.0623], ["Cu", "4c", 0.2443, 0.25, 0.8285], ["S", "4c", 0.1389, 0.25, 0.4011], ["S", "4c", 0.377, 0.25, 0.6804]], "relaxed_in": "r²SCAN+rVV10", "starting_structure": "a measured one from the Crystallography Open Database"}, "ground_state": {"method": "r²SCAN+rVV10", "program": "dft", "energy_above_hull_meV_per_atom": 0, "magnetic_order": "none"}, "notes_on_the_results": {"notes": ["Every transition is moved up by 0.60 eV, which makes the least direct gap 1.48 eV, as in HSE06. The band gap in HSE06 is 1.30 eV, and without phonons nothing is absorbed between the two.", "The transition across r²SCAN+rVV10's least direct gap, at a point near k = (0.27, 0, 0), is forbidden or nearly so: its Kane energy 2|p|²/m is under 0.01 eV. The first transition at that point whose mean Kane energy is 1 eV or more lies 0.99 eV higher.", "The polarisations' onsets lie close together: their spread, from where one reaches 1 per μm to where all do, is 0.05 eV.", "Up to 8 eV, the mean ε₂, smoothed, has peaks of 14 at 2.9 eV and 11 at 5.0 eV.", "Light of 589 nm lies above the direct gap, so the index there is the real part of a complex one, which we haven't tested and which can change fast with the wavelength. The mean index doesn't rise from 656 nm to 486, where it is 4.32 and 4.21, so it has no Abbe number.", "Sunlight (AM1.5G) offers 35.9 mA/cm² above the band gap of 1.30 eV, of which a film 500 nm thick on a mirror, with no reflection at its front, absorbs 23.6 by direct transitions. With only the radiative loss of a perfect absorber with that gap, a film's efficiency would be 21.5%.", "Spin–orbit coupling, which is left out, narrows the least direct gap by 0.27 eV, and may move the onsets by as much."]}, "run_times": {"this_property": ["HSE06 single point with band energies (16 atoms, 64 k-points, bands at 5 k-points): 33 s on 32 vCPUs (AMD EPYC).", "r²SCAN+rVV10 single point with independent-particle optics, 2 runs (16 atoms, 100 k-points): 26 s (1 k-point for the optics, 24 empty bands) and 11 min (66 empty bands) on 4 vCPUs (AMD EPYC).", "Together these used 62 vCPU-minutes."]}}